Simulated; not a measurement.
{"formula": "LiNO3", "space_group": "R-3c", "property": "effective masses", "method": {"name": "r²SCAN without spin–orbit coupling or phonons, as the bare bands' conductivity masses, averaged over each edge's carriers at 300 K", "program": "The DFT code and BoltzTraP2 26.3.1"}, "notes": ["A carrier's mass is the harmonic mean over directions.", "The distance to the next band is the least at one k-point, among the states within 0.1 eV of the edge.", "Coordinates of k are in the reciprocal axes of the conventional cell.", "The remaining notes are on the crystal's structure and ground state.", "The gap in r²SCAN is typically 20 to 30% too narrow, by our tests."], "caution": "Some of these results are doubtful; see the notes after them.", "values": {"electron_mass_mₑ": 4.3, "electron_masses_by_direction_mₑ": {"in the ab plane": 3.2, "along c": 12}, "electron_density_of_states_mass_mₑ": 6.8, "effective_density_of_conduction_states_at_300_K_per_cm3": 4.4e+20, "conduction_bottom_at": "near k = (0, 0, 0.69)", "distance_to_the_next_conduction_band_eV": 0.0, "hole_mass_mₑ": 4.2, "hole_masses_by_direction_mₑ": {"in the ab plane": 2.9, "along c": 37}, "hole_density_of_states_mass_mₑ": 24, "effective_density_of_valence_states_at_300_K_per_cm3": 2.9e+21, "valence_top_at": "near k = (0.24, 0.38, 1)", "distance_to_the_next_valence_band_eV": 0.0}, "structure": {"cell": {"a": 4.676, "c": 14.959}, "sites": [["Li", "6b", 0, 0, 0], ["N", "6a", 0, 0, 0.25], ["O", "18e", 0.2675, 0, 0.25]], "relaxed_in": "r²SCAN", "starting_structure": "a calculated one from the Materials Project"}, "ground_state": {"method": "r²SCAN", "program": "dft", "energy_above_hull_meV_per_atom": 0, "magnetic_order": "none"}, "notes_on_the_results": {"on_the_method": {"known_error": "We have no test on bands as narrow as its electrons' and holes', whose masses depend strongly on the functional, and whose real carriers often hop as small polarons."}}, "run_times": {"this_property": ["r²SCAN single point with band energies, 3 runs (10 atoms, 108 k-points): from 6 s (bands at 11 k-points) to 8 s (bands at 72 k-points) on 4 vCPUs (AMD EPYC), summing to 20 s.", "r²SCAN single point with band energies, 4 runs (10 atoms, 108 k-points): from 5 s (bands at 255 k-points) to 7 s (bands at 320 k-points) on 16 vCPUs (AMD EPYC), summing to 25 s.", "BoltzTraP2, band interpolation and Boltzmann transport (10 atoms, 4 bands, 594 irreducible k-points): 39 s on 4 vCPUs (AMD EPYC).", "Together these used 11 vCPU-minutes."]}}